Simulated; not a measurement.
{"formula": "RhZnGe", "space_group": "I4/mmm", "property": "plasma frequency and Fermi velocity", "method": {"name": "r²SCAN", "program": "The DFT code and BoltzTraP2 26.3.1", "known_error": "In our tests on 28 metals, its plasma frequencies missed the measured ones by 13% in the median and were mostly too high, most of all in the magnets Fe and FeSn, at 1.7 and 2.6 times the measured."}, "notes": ["BoltzTraP2 interpolated the bands from 306 irreducible k-points. The sums over the Fermi surface are at 300 K, without spin–orbit coupling. The plasma frequency is Drude's, unscreened. All electrons are taken to have one mean free path λ, which isn't calculated. Correlations that make electrons heavier are left out.", "These are the figures of the magnetic order that is given, and can change much with that order."], "caution": "The crystal's structure or ground state is in some doubt; see the notes after the results.", "values": {"plasma_frequency_eV": 3.43, "rms_fermi_velocity_1e5_m_per_s": 4.03, "resistivity_times_mean_free_path_1e-16_ohm_m2": 18.7, "lowest_plasma_frequency_eV": 2.02, "highest_plasma_frequency_eV": 3.95, "resistivity_times_mean_free_path_along_best_axis_1e-16_ohm_m2": 14.2, "resistivity_times_mean_free_path_along_worst_axis_1e-16_ohm_m2": 52.1}, "structure": {"cell": {"a": 2.989, "c": 20.048}, "sites": [["Rh", "4e", 0, 0, 0.1288], ["Zn", "4e", 0, 0, 0.2889], ["Ge", "4e", 0, 0, 0.4389]], "relaxed_in": "r²SCAN", "starting_structure": "a calculated one from the Alexandria database"}, "ground_state": {"method": "r²SCAN", "program": "dft", "energy_above_hull_meV_per_atom": 83, "magnetic_order": "antiferromagnetic", "kind_of_order_is_decided_in_this_method": false}, "notes_on_the_results": {"notes": ["The plasma frequency is 3.95 eV in the ab plane and 2.02 along c, with a root mean square of 3.43. On their own k-mesh, these sums have 0.41 states per eV and atom at the Fermi level.", "The resistivity times λ is 14.2 × 10⁻¹⁶ Ω m² in the ab plane and 52.1 along c, with a harmonic mean of 18.7.", "The remaining notes are on the crystal's structure and ground state.", "The magnetic order is undecided, since the lowest states are too close to rank with confidence. Only some starts reach its moments, and DFT often gives such a metal moments that the real one lacks, so this one's may not be real."]}, "run_times": {"this_property": ["r²SCAN single point with band energies, 5 runs (12 atoms, 576 k-points, spin-polarised): from 19 s (bands at 63 k-points) to 40 s (bands at 320 k-points) on 16 vCPUs, summing to 2.3 min.", "BoltzTraP2, band interpolation and Boltzmann transport, 3 runs (12 atoms, 16 bands): from 5 s (63 irreducible k-points) to 7 s (306 irreducible k-points) on 4 vCPUs (AMD EPYC), summing to 17 s.", "Together these used 38 vCPU-minutes."]}}